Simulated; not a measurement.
{"step": "Al(CH2CHCH2)(CH3)* → Al(CH2CHCH2)* + CH3*", "face": "CoAl(110)", "about": "Part of a network of reactions for the thermal atomic layer deposition of CoAl on itself. The slab was cut from the crystal at rev-vdW-DF2's lattice (a = 2.839 Å), and is 6.2 Å thick, with its lowest 50% of atoms held and Al and Co outermost. It's the face that NiAl and RhAl have lowest in rev-vdW-DF2, and its surface energy is 5% above that of CoAl's own lowest, (210), at the middle of the film's range of chemical potentials. In rev-vdW-DF2's tests of this slab with Cl, CO and an adatom, a finer k-mesh than the energies' moved an energy of adsorption by up to 0.02 eV (0.8%), a wider cell (where the site was the same) by 0.006 eV (0.3%), and more held layers by 0.04 eV (1.9%), where the percentages are of those energies' mean size. The clean slab has no moment in rev-vdW-DF2, but r²SCAN+rVV10 has a magnetic state that is 41 meV an atom lower, which isn't used.", "method": "Plane-wave PAW DFT in our DFT code. rev-vdW-DF2 made the structures and vibrations, from starts that learned potentials proposed, and r²SCAN+rVV10, optB88-vdW and RPBE are single points on those structures. optB88-vdW is close kin to rev-vdW-DF2, so their agreement shows little, and RPBE has no dispersion, so it binds large fragments too weakly. A star marks what is adsorbed. Each fragment is alone in its cell on a clean face, where a film that grows is crowded and rough. Energies are electronic, with no zero-point energy unless they say so. The slab is Al32Co32, with its lowest 32 atoms held, in a cell of 0.91 nm² by 25 Å, with a dipole correction. Its k-mesh is 2×2 shifted for structures and 3×3 shifted for energies, which are extrapolated from a Gaussian smearing of 0.2 eV. Each energy had a search for lower electronic states. rev-vdW-DF2's also tested for a magnet, and the other methods have spin only where it found one. Wavenumbers are with the slab held still, so by the reduced mass the stretch of a bond to one of its atoms is too low, by up to about half where that atom is much the lighter. Reactants and products are each at their lowest found, and apart, from runs that aren't among those timed here. Atoms count as bonded within 1.22 times the sum of their covalent radii plus 0.1 Å, and hollows of different stacking aren't told apart.", "search": "The learned potential PET-MAD began 18 scans and 40 guesses with the bonds half made, and refined the lowest, which it also tried at 24 other places. Another learned potential climbed from 32 copies of the lowest tops. DFT tried 3 of the lowest paths, and a lower one may exist. Moves between sites and conformers are taken to be faster than the step. One calculator jumped between all these structures, which is the likely cause of any warning on its trajectory's energy.", "known_errors": ["Against 15 barriers of small molecules on Ru, Rh, Ir and NiAl, derived from measurements (three are those of functionals that match molecular beams, one of them RPBE), the mean absolute error was 0.41 eV (46% of the mean size) in rev-vdW-DF2, 0.50 (55%) in r²SCAN+rVV10, 0.35 (39%) in optB88-vdW and 0.16 (18%) in RPBE. On average rev-vdW-DF2 put the 7 from the gas 0.56 eV (77%) too low, the 5 splittings on the surface 0.29 eV (31%) too low and the 3 recombinations 0.28 eV (22%) too high. In rev-vdW-DF2, 29 differences between them of over 0.2 eV (0.87 on average) were 58% off, and 86% had the right sign. So rev-vdW-DF2 missed our pass mark (0.2 eV and 25%, with differences under 50% off and 85% right in sign). RPBE met it. Trends between faces are barely tested. No measured case had a halogen, a precursor or a large ligand, or was on Mo or a silicide.", "In all 26 whole reactions that were checked against tabulated enthalpies (of metal halides, carbonyls and RuO₄), all four methods put the way from the gaseous precursor to the film too far uphill, by a mean 1.6 to 1.9 eV a molecule (47% to 57% of the mean size). Their spread doesn't show this error, and how it's shared among the steps is unknown.", "A random 162 steps were searched again on PET-MAD alone, about three times as hard and from another seed. In rev-vdW-DF2 its top was over 0.1 eV lower (about 14% of a typical barrier) in 24, and that much higher in 11. Only 10 of the lower ones were converged saddles that lead to the products, and those were at most 0.5 eV lower.", "As a test of the program alone, VASP made r²SCAN+rVV10 single points on the same structures for 1099 steps of smaller fragments without spin. Its barriers differed from our DFT code's by a mean 0.004 eV (0.6% of their mean size), and by at most 0.03."], "outcome": "The top is a saddle that was converged on DFT's forces, with a negative curvature along its mode. DFT relaxations from its two sides gave the structures before and after it. Those could stop at 0.05 eV/Å, so either may be a shelf and no true minimum.", "top_above_the_reactants_eV": {"rev-vdW-DF2": 0.85, "r²SCAN+rVV10": 0.77, "optB88-vdW": 0.91, "RPBE": 1.13, "range": "0.36 eV, 39% of their mean size (0.14 eV without RPBE)"}, "reaction_energy_eV": {"rev-vdW-DF2": 0.14, "r²SCAN+rVV10": -0.02, "optB88-vdW": 0.28, "RPBE": 0.41, "range": "0.43 eV, 202% of their mean size (0.30 eV without RPBE)", "signs": "too near zero to tell"}, "rates": {"about": "By transition-state theory, at kT/h over the highest in free energy of the top and the two sides, with no tunnelling, diffusion or count of equivalent paths. Where two fragments meet, a constant is per site, and is to be multiplied by both coverages. The adsorbate's atoms vibrate harmonically on a rigid slab, with imaginary modes and those under 50 cm⁻¹ raised to that, which understates the entropy of what is loosely bound.", "°C": [200, 300, 400], "forward": {"rev-vdW-DF2_zero_point_change_to_the_top_eV": -0.09, "rev-vdW-DF2_prefactor_over_the_top_at_300_°C_per_s": "1.9e+11", "log10_rate_constant_per_s": {"rev-vdW-DF2": [3.2, 4.6, 5.6], "r²SCAN+rVV10": [4.2, 5.4, 6.2], "optB88-vdW": [2.6, 4.1, 5.1], "RPBE": [0.3, 2.2, 3.5], "range": [3.9, 3.2, 2.7], "range_without_RPBE": [1.6, 1.3, 1.1]}}, "backward": {"rev-vdW-DF2_zero_point_change_to_the_top_eV": -0.01, "rev-vdW-DF2_prefactor_over_the_top_at_300_°C_per_s": "3.8e+12", "log10_rate_constant_per_s": {"rev-vdW-DF2": [5.0, 6.3, 7.3], "r²SCAN+rVV10": [4.2, 5.7, 6.7], "optB88-vdW": [5.9, 7.1, 7.9], "RPBE": [4.9, 6.2, 7.2], "range": [1.7, 1.4, 1.2], "range_without_RPBE": [1.7, 1.4, 1.2]}}}, "in_rev-vdW-DF2": {"apart": {"Al(CH2CHCH2)(CH3)*": "Al to 2 Al and 2 Co; C to 1 Co (×3)", "Al(CH2CHCH2)*": "Al to 2 Al and 2 Co; C to 1 Al and 2 Co; H to 1 Co; C to 1 Co", "CH3*": "C to 1 Al and 2 Co"}, "along_the_path": {"before": {"eV_against_the_top_on_the_structures_mesh": -0.6, "parting_Al1–C10_Å": 1.98, "bonded": "Al to 1 Al and 1 Co; C to 1 Al and 2 Co; H to 1 Co; C to 1 Co"}, "top": {"eV_against_the_top_on_the_structures_mesh": 0.0, "parting_Al1–C10_Å": 2.25, "bonded": "Al to 2 Al and 2 Co; C to 1 Al and 2 Co; H to 1 Co; C to 1 Co; C to 1 Al"}, "after": {"eV_against_the_top_on_the_structures_mesh": -0.63, "parting_Al1–C10_Å": 3.64, "bonded": "Al to 2 Al and 2 Co; C to 1 Al and 2 Co (×2); H to 1 Co; C to 1 Co"}}, "at_the_top": {"bonds_to_the_slab_Å": {"Al1–Co(s)": [2.25, 2.76], "Al1–Al(s)": [2.54, 3.15], "C2–Co(s)": [2.09, 2.14], "C2–Al(s)": [2.31], "H3–Co(s)": [1.72], "C5–Co(s)": [2.13], "C10–Al(s)": [2.28]}, "own_bonds_Å": {"C2–H3": 1.18, "Al1–C5": 2.48, "C2–C5": 1.45, "Al1–C7": 1.98, "C5–C7": 1.5, "Al1–C10": 2.25, "C10–H12": 1.15}, "bader_charge_e": -0.19, "bader_charges_e": {"Al1": 1.8, "C2": -0.47, "C5": -0.17, "C7": -0.61, "C10": -0.79}, "work_function_eV": {"clean": 5.0, "with_it": 4.01}, "d_band_centre_of_the_bonded_atoms_when_clean_eV": -0.72, "largest_move_of_a_slab_atom_Å": 0.28, "wavenumbers_cm-1": "135i 106 136 167 203 223 262 281 288 344 367 418 468 536 613 628 670 739 848 909 961 1029 1114 1157 1178 1230 1276 1311 1356 1377 1392 2151 2439 2803 2840 2954 2958 2974 3023", "structure_Å": "Al1 0.00 0.00 1.82; C2 -1.20 -3.38 1.55; H3 -2.21 -3.99 1.62; H4 -0.42 -3.98 2.07; C5 -1.35 -2.05 2.13; H6 -2.39 -1.73 2.28; C7 -0.39 -1.45 3.11; H8 -0.86 -1.18 4.07; H9 0.50 -2.07 3.27; C10 -1.86 1.25 2.03; H11 -1.21 1.63 2.85; H12 -2.28 2.25 1.69; H13 -2.71 0.73 2.50; Al(s) -1.64 0.42 -0.08; Al(s) 1.72 -1.90 -0.02; Co(s) 0.92 0.42 -0.20; Co(s) -0.81 -1.97 0.07; Al(s) 0.17 -4.26 -0.08; Co(s) -2.34 -4.14 -0.09"}}, "run_times": ["a search for a fragment's poses with the learned potential PET-MAD (77 atoms): 711 s on 16 vCPUs (AMD EPYC).", "a search for a step's saddles with the learned potential PET-MAD (77 atoms): 1,041 s on 16 vCPUs (AMD EPYC).", "rev-vdW-DF2 search for a saddle and its ends in our DFT code, with the learned potential PET-MAD choosing the steps (77 atoms): 784 s on 16 vCPUs (AMD EPYC).", "rev-vdW-DF2 relaxation of a slab in our DFT code (64 atoms): 17 s on 16 vCPUs (AMD EPYC).", "rev-vdW-DF2 single point on a slab in our DFT code, with a search for lower electronic states, 3 runs (64 to 77 atoms): 11 to 453 s each on 16 vCPUs (AMD EPYC, Intel Xeon).", "r²SCAN+rVV10 single point on a slab in our DFT code, with a search for lower electronic states, 2 runs (64 to 77 atoms): 66 to 141 s each on 16 vCPUs (AMD EPYC).", "optB88-vdW single point on a slab in our DFT code, with a search for lower electronic states, 2 runs (64 to 77 atoms): 23 to 54 s each on 16 vCPUs (AMD EPYC).", "RPBE single point on a slab in our DFT code, with a search for lower electronic states, 2 runs (64 to 77 atoms): 18 to 29 s each on 16 vCPUs (AMD EPYC).", "searches for saddles and their ends with a learned potential, and not DFT (77 atoms): 36 s on one shared H100.", "rev-vdW-DF2 force constants of an adsorbate by finite differences in our DFT code, 3 runs (77 atoms): 285 to 509 s each on 16 vCPUs (AMD EPYC)."]}